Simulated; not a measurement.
{"formula": "Ba2Ni(OH)6", "space_group": "P2_1/c", "property": "magnetic ground state among collinear orders", "method": {"name": "r²SCAN+U (U = 2.4 eV on Ni)", "program": "dft", "known_error": "On oxides and halides with a U in our tests, it told rightly whether a magnet has a net moment or is an antiferromagnet in 158 of 184, missed measured ordered moments by 0.3 μB on average, and gave an order to 10 of 11 that really have none. Its competing phases and elements may have used one too. Put on one zero, their energies agreed within 0.13 meV per atom in nine of ten, but about one magnetic run in fifty ended in another state."}, "notes": ["The moments are spins alone, and a site's is that within a sphere whose radius is about 0.4 of its atom's shortest bond.", "In our tests on oxides of divalent Mn or Ni, the gap in r²SCAN with a U was mostly too narrow, by up to 1.8 eV."], "caution": "Some of these results are doubtful; see the notes after them.", "structure": {"cell": {"a": 5.983, "b": 6.26, "c": 10.329, "beta": 125.08}, "sites": [["Ba", "4e", 0.2686, 0.0636, 0.7473], ["Ni", "2a", 0, 0, 0], ["O", "4e", 0.1636, 0.0118, 0.2414], ["O", "4e", 0.2187, 0.7267, 0.0357], ["O", "4e", 0.3415, 0.2056, 0.042], ["H", "4e", 0.2675, 0.1762, 0.4684], ["H", "4e", 0.3194, 0.5801, 0.8075], ["H", "4e", 0.3054, 0.7224, 0.9807]], "relaxed_in": "r²SCAN+U (U = 2.4 eV on Ni)", "starting_structure": "a measured one from the Crystallography Open Database"}, "values": {"magnetic_order": "antiferromagnetic", "kind_of_order_is_decided_in_this_method": true, "net_moment_μB_per_formula_unit": 0.0, "site_moments_μB": {"Ni": [1.71, -1.71]}, "list_of_orders": [{"order": "the ground state's order (spins opposed in none of the Ni–Ni pairs at 5.98 Å, all at 6.04 Å and none at 6.26 Å)", "energy_meV_per_magnetic_atom": -1.5}, {"order": "spins opposed in all of the Ni–Ni pairs at 5.98 Å, half at 6.04 Å and all at 6.26 Å", "energy_meV_per_magnetic_atom": -1.2}, {"order": "spins opposed in all of the Ni–Ni pairs at 5.98 Å, all at 6.04 Å and none at 6.26 Å", "energy_meV_per_magnetic_atom": -1.0}, {"order": "spins opposed in all of the Ni–Ni pairs at 5.98 Å, half at 6.04 Å and none at 6.26 Å", "energy_meV_per_magnetic_atom": -1.0}, {"order": "parallel spins", "energy_meV_per_magnetic_atom": 0}]}, "ground_state": {"method": "r²SCAN+U", "program": "dft", "energy_above_hull_meV_per_atom": 0}, "notes_on_the_results": {"notes": ["By their coarse meshes of k-points, the list's energies can be several meV off.", "Spins are parallel out to 5.98 Å, and opposed in all of the Ni–Ni pairs at 6.04 Å and in all at 6.06 Å. The spins form alternating (001) layers, 4.2 Å apart.", "This is the lowest state found from nine collinear starts. The list's distances and energies, per Ni, are from rougher runs with fewer k-points, on the structure relaxed from parallel spins. With the full k-points, and relaxed only where that promised a gain, this state lies 1.5 meV per Ni below parallel spins. Relaxing this order promised next to no gain, so its structure is the one to which the parallel start relaxed. The list leaves out further states, from −1.0 up."]}}